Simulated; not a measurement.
{"formula": "InSbS", "space_group": "C2/m", "property": "point defect", "of": {"defect": "Cl on S's site"}, "method": {"name": "r²SCAN+rVV10 supercell at one k-point, searched from several starting structures in PBEsol, corrected for its size, and set against HSE06's band edges", "program": "VASP 6.6.1, with our DFT code for the band edges and the permittivity, and pydefect 0.10.1 for the correction", "known_error": "Twenty donors' levels were 0.15 eV from measured ones on average, but the seven deeper than 0.1 eV were 0.4 off and the worst 1.4; formation energies were 0.5 eV off for Schottky and Frenkel pairs, nearly all in halides, and a like calculation of neutral oxygen vacancies was 0.8 eV off."}, "notes": ["Charges from +1 to −3 were calculated, in a supercell of 48 atoms whose images lie 11.2 Å apart. There, at one mean-value k-point, away from Γ, VASP relaxed 19 defect structures with PBEsol, and then, with r²SCAN+rVV10, the best at each charge that the defect held. A relaxation stops, often at its first step in the second functional, once it is predicted to gain under 4 meV more in the first or 8 meV in the second, and that gain is counted. One that runs out of steps may have up to 50 meV left. The size correction (after Kumagai and Oba) uses a static permittivity of 7.8 to 12.8 by axis.", "Cl₂ is taken as no richer than at 1000 K and 1 bar, and all else is at 0 K.", "Only the nearest neighbours are listed, so longer bonds may be left out.", "The remaining notes are on the crystal's structure and ground state.", "Without spin–orbit coupling, a narrow gap in r²SCAN+rVV10 of a compound of Sb, Te, Hg or Tl can be too wide as well as too narrow."], "caution": "Some of these results are doubtful; see the notes after them.", "structure": {"cell": {"a": 12.235, "b": 3.984, "c": 7.87, "beta": 112.81}, "sites": [["In", "4i", 0.176, 0, 0.1063], ["Sb", "4i", 0.1584, 0, 0.448], ["S", "4i", 0.3891, 0, 0.1122]], "relaxed_in": "r²SCAN+rVV10", "starting_structure": "a calculated one from the Alexandria database"}, "values": {"host_band_gap_eV": 1.41, "stable_charges": [1, -1], "further_charges_may_be_stable": true, "transition_levels": [{"charges": "+1/-1", "above_valence_band_eV": 1.01, "below_conduction_band_eV": 0.4}], "formation_energy_with_fermi_level_at_valence_band_top_eV": {"+1": 0.08, "0": 1.13, "-1": 2.11, "-2": 3.65, "-3": 5.16}, "formation_energy_with_fermi_level_in_mid_gap_eV": 0.79, "growth_for_these_energies": {"favours_the_defect": "most", "chemical_potentials_from_elements_at_0_K_eV": {"Cl": -1.83, "S": -1.02}, "in_equilibrium_with": ["the phases into which the crystal would decompose, in its place", "elemental Sb", "solid In₂S₃ from the Materials Project", "solid InSb from the Materials Project", "solid InSCl from Alexandria"]}, "capture_of_a_carrier": {"charge_before": -1, "captures": "hole", "zero_phonon_line_eV": 0.98, "relaxation_energy_eV": 0.27, "mean_phonon_energy_meV": 18, "huang_rhys_factor": 14.7, "classical_barrier_to_nonradiative_capture_eV": 0.46, "emission_peak_if_radiative_eV": 0.71, "emission_width_at_300_K_eV": 0.28}}, "ground_state": {"method": "r²SCAN+rVV10", "program": "our DFT code", "energy_above_hull_meV_per_atom": 57, "magnetic_order": "none"}, "notes_on_the_results": {"notes": ["Aligned by the mean electrostatic potential, HSE06's valence-band top lies 0.14 eV below r²SCAN+rVV10's, and its conduction-band bottom 0.17 eV above r²SCAN+rVV10's, whose gap is 1.09 eV with the supercell's settings. These values leave out spin–orbit coupling, which narrows the ground state's gap by 0.06 eV. Unless it is said below, a deep level stays put while those edges move, so its depth changes by that edge's shift.", "The level (+1/−1) takes more than one electron at once, but there the charge 0 lies 0.04 eV higher, so near that a negative U isn't shown.", "At a charge of +1, it has 3 In at 2.69 to 2.75 Å, where S had 3 In at 2.55 to 2.59 Å. At a charge of −1, it has 3 In at 2.61 to 3.15 Å, where S had 3 In at 2.55 to 2.59 Å, and lies 0.5 Å off the site.", "At a charge of −3 it or the atoms near it can rearrange, but the best such structure that was found misses being stable by 0.24 eV where it comes nearest: it has 3 In at 2.55 to 3.10 Å, where S had 3 In at 2.55 to 2.59 Å, and lies 0.5 Å off the site, and 3 In atoms have moved 0.6 to 0.7 Å off their sites.", "These energies put the crystal 42 meV per atom above its competing phases of other formulas, so it is taken as level with them, which narrows the chemical potentials' range or fixes them.", "At a charge of −1 the defect can capture a hole from the valence-band top, which frees 0.98 eV. The atoms then move, by 4.4 amu^½ Å in mass-weighted distance, and give 0.27 eV to phonons, so the emission peaks at 0.71 eV. Of that relaxation, 0.05 eV is the correction for the cell's size, mostly for the ions' polarisation beyond it. The motion and its forces are only those within the cell. By the forces that set off that motion, the phonons' mean energy is 18 meV, and so the Huang–Rhys factor is 15. That makes the band 0.17 eV wide at half its height in the cold, and 0.28 eV at 300 K. The two states' parabolas cross 0.46 eV up, which is the classical barrier to capture without light. Any error in HSE06's gap passes into these energies. This capture is at the level (0/−1), 0.98 eV above the valence-band top and 0.43 eV below the conduction-band bottom. That isn't among the levels above, since the state at a charge of 0 misses being stable by 0.04 eV where it comes nearest. In that state, with one unpaired electron and 49% of the atoms' spin on one In and one Sb, it has 3 In at 2.63 to 3.00 Å, where S had 3 In at 2.55 to 2.59 Å, and lies 0.4 Å off the site. Stiff modes rule the phonons' mean energy, so the Huang–Rhys factor is a lower bound. In our tests in GaN, this method's emission peaks were 0.15 to 0.9 eV too low.", "The remaining notes are on the crystal's structure and ground state.", "The crystal lies 57 meV per atom above another structure of this formula, one from our own calculations in space group Pnma."]}, "run_times": {"this_property": ["Our DFT code, r²SCAN single point, 2 runs (6 atoms): 3 s (60 k-points) and 10 s (240 k-points) on 4 vCPUs.", "Our DFT code, r²SCAN single point with band energies (6 atoms, 60 k-points, bands at 114 k-points): 4 s on 16 vCPUs (AMD EPYC).", "Our DFT code, r²SCAN single point with band energies, 4 runs (6 atoms): from 3 s (60 k-points, bands at 11 k-points) to 12 s (108 k-points, bands at 4 k-points) on 4 vCPUs, summing to 24 s.", "Our DFT code, HSE06 single point with band energies (6 atoms, 108 k-points, bands at 5 k-points): 82 s on 16 vCPUs (AMD EPYC).", "Our DFT code, r²SCAN DFPT Γ-point phonons, permittivity and Born charges with their ground state (6 atoms, 108 k-points, further k-points of its own for the field's response): 32 s on 16 vCPUs (AMD EPYC).", "pydefect, finite-size charge corrections, 21 runs: 2 to 4 s each on 4 vCPUs, summing to 50 s.", "Its runs, timed or not, include those on the perfect crystal, and any on an element, but not those behind its hull of competing phases."]}}